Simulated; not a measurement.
{"property": "capture of carriers at a defect's level", "host": "wurtzite GaN", "formula": "GaN", "space_group": "P6_3mc", "defect": "Li on a site of Ga next to Si on a site of Ga", "symbol": "Li_Ga–Si_Ga", "level": "(0/-1)", "series": ["Capture at the levels of Li_Ga–Si_Ga in wurtzite GaN", "Capture at the (0/-1) level of Li_Ga in wurtzite GaN, alone and with a neighbouring defect", "Capture at the (0/-1) level of Si_Ga in wurtzite GaN, alone and with a neighbouring defect"], "method": "Every value is calculated by DFT, and not measured, in our plane-wave PAW DFT code. Each is under its method's name: the screened hybrid HSE06; DD-r²SCAN, which is r²SCAN with a share of 1/ε∞ = 0.184 of unscreened exact exchange; the middle-range hybrid HISS; or plain r²SCAN, whose gap is too narrow. The cell has 156 sites, on r²SCAN's lattice, with one mean-value k-point and smooth cutoffs centred on 480 eV (HSE06 and HISS) and 510 eV (DD-r²SCAN and r²SCAN). Each charge's start came from a search of many sites, shapes and spins in r²SCAN and HSE06, on an earlier build. HSE06 relaxed those starts. To find two states that a downhill path joins, one charge's structure is then given the other charge and relaxed. Each method relaxed both states at those spins, and followed each along the line through the minima, with closed shells kept unpolarised. Lower electronic states were searched for at both minima's structures, and not at the other points. The points take a looser SCF tolerance than the default, which moved a test's energy by under 0.2 meV. Where the carrier leaves its orbital on the defect, the difference of the two curves is extended as a straight line. Levels have Kumagai and Oba's correction (Phys. Rev. B 89, 195205), and count from that method's own band edges. The ions beyond the cell are added, as a second vibration that a point charge displaces, to the relaxation energies, Huang–Rhys factors, light, barriers and cross-sections. Cross-sections follow Alkauskas, Yan and Van de Walle (Phys. Rev. B 90, 075202), on each method's anharmonic curves. All take HSE06's electron–phonon coupling with the bands within 26 meV of the edge, uncorrected for the cell's charge, and a point charge's Sommerfeld factor at HSE06's harmonic mean mass. That analysis is by our own code. There is no spin–orbit coupling, dispersion term, vibrational entropy or narrowing of the gap by vibrations.", "lab_check": {"result": "This kind missed most of the marks that were set before it was compared with measurements. Only its levels passed. The figures are HSE06's, mostly for Si, Ge and GaN, and no gate oxide or silicon nitride was checked.", "levels": "Passed in HSE06 and DD-r²SCAN, and missed in the other two. 55 of 57 were found, and missed by 0.13 eV on average (10% of the gap), and by up to 0.67. DD-r²SCAN's missed by 0.13, HISS's by 0.18 and r²SCAN's by 0.28. Differences within a host missed by 0.14 eV, which is 90% of their mean size, though those over 0.2 eV had the right sign in 93% of pairs. The only three in oxides (Ga₂O₃ and ZnO) were all about 0.4 eV too shallow (34 to 71% of their depth). HSE06's gaps of GaN and AlN are 8% too narrow, and the other hybrids' 5 to 16% too wide. Oxides' gaps may be further off.", "relaxation_energies": "Missed. 20 were too large by 0.17 eV on average (53% of the measured mean), as an offset and not a factor, and the other hybrids' were larger still. In GaN about 0.07 eV of that comes from how the measured ones are defined. Changes within a host were good to 28%, and those over 0.1 eV had the right sign in 96% of pairs. Ten phonon energies were 37% too low, largely as they leave out the ions beyond the cell.", "light": "Missed. All 16 energies were too low, by 0.45 eV on average (17%; DD-r²SCAN's missed by 12% and HISS's by 11%) and by up to 1.3 in ZnO, though changes over 0.2 eV within a host all had the right sign. Ten widths in GaN were within 11% on average, but their order was unreliable.", "cross_sections": "Missed badly. 30 of 44 got a value. The 16 that release under three times their relaxation energy were off by a median factor of 10, and by up to 10⁵. The other 14 were off by a median factor of about 6,000, and by up to 10¹⁰ or more, nearly all too low, as were all 7 at attractive centres.", "barriers": "Missed. The cross-sections' own had a value for only 11, which missed by 0.02 eV on average, or as much as their size. Of the 16 classical barriers on the curves, 8 were under 0.1 eV, and the rest were 0.12 to 2.3 eV. So a high barrier or a small cross-section here doesn't show that the real capture is slow."}, "known_error": "A random sample, of 69 levels of 25 defects, was repeated in HSE06 in a cell about twice as large, at one k-point. In gaps over 2 eV the levels moved by 0.3% of the gap on average, the relaxation energies by 1.5% of their mean and the barriers by 5% of theirs. In narrower gaps those were 1.3%, 7% and 27%, the last mostly in a few cases. Cross-sections typically moved under twofold, but at worst by over 10⁵ (in Ge). By the later, fuller set of those repeats, about one in nine distances between the minima, and one in seven Huang–Rhys factors, moved by 10% or more. Searching 26 crossings in all coordinates changed their barriers by about 20% of their mean, and lowered 5 by over 0.1 eV. In a small cell, VASP's HSE06 repeated 172 sums of the two relaxation energies to 0.3% of their mean in the wider gaps, and to 0.5% in the narrower. In one more it ended in another electronic state, and was 55% higher. A barrier that rests on an extended curve is rough. Searching 61 defects again, with three times the random moves, found a lower state at 7 of their 183 stable charges (4%).", "definitions": "Q is the mass-weighted distance along the straight line from the higher charge's minimum (x = 0) to the lower's (x = 1). A charge's relaxation energy is its energy at the other's structure above its own minimum. Its phonon energy is from the cell's curvature along Q about that minimum, and its Huang–Rhys factor counts the phonons in its relaxation. A barrier on the curves is the least classical energy at which the two states meet, with the carrier at its band's edge. Tunnelling or a crossing off the line can make a real activation energy far lower, and a repulsive centre's field adds to it. Marcus's is (released − λ)²/4λ, for the mean relaxation energy λ, where the two are within twofold. A capture is inverted if it releases more than the final charge's relaxation energy. Light's energies are vertical ones, between the level and that band's edge. They're given where they lie in the gap and both charges keep the carrier on the defect, and don't show that it glows. A width is at half height, for a Gaussian. It takes one vibration along the line for all those in the cell, and so is narrower than they would give wherever soft and stiff ones both take part. A cross-section is for direct capture by many phonons alone, into one final structure, and is the coefficient over √(3kT/m), with the density-of-states mass. It leaves out capture through excited or hydrogen-like states, other vibrations, Auger capture and light, so a real one can be far larger. The carrier is taken to be in its band, though many oxides trap holes by themselves. A host's atom between the sites, with an empty site beside it, has sometimes just swung aside by about 1 Å, with its bonds whole. A small v is a vacancy.", "notes_with_values_in_HSE06_unless_they_name_another_method": ["Some of these results are doubtful; see the notes after them."], "band_gap_eV": {"HSE06": 3.21, "DD-r²SCAN": 3.69, "HISS": 4.06, "r²SCAN": 2.36}, "level_above_valence_band_eV": {"HSE06": 0.8, "DD-r²SCAN": 1.09, "HISS": 1.23, "r²SCAN": 0.35}, "distance_between_the_minima_u½Å": {"HSE06": 1.87, "DD-r²SCAN": 1.9, "HISS": 1.99, "r²SCAN": 1.46}, "longest_move_of_an_atom_Å": {"HSE06": 0.25, "DD-r²SCAN": 0.26, "HISS": 0.29, "r²SCAN": 0.18}, "part_of_each_relaxation_energy_from_ions_beyond_the_cell_eV": 0.14, "states": [{"charge": 0, "net_spin_μB": 1, "structure_in_HSE06": "One Li lies on a 4-fold site of Ga, with 4 N at 1.95 to 2.47 Å. One Si lies on a 4-fold site of Ga, with 4 N at 1.73 to 1.79 Å. Those two atoms are 2.95 Å apart.", "relaxation_is_a_rough_one_from_an_extended_curve_in": "r²SCAN", "relaxation_energy_eV": {"HSE06": 0.58, "DD-r²SCAN": 0.67, "HISS": 0.85, "r²SCAN": 0.35}, "phonon_energy_meV": {"HSE06": 36, "DD-r²SCAN": 37, "HISS": 38, "r²SCAN": 28}, "Huang_Rhys_factor": {"HSE06": 14.0, "DD-r²SCAN": 16.0, "HISS": 20.0, "r²SCAN": 8.9}}, {"charge": -1, "net_spin_μB": 0, "structure_in_HSE06": "One Li lies on a 4-fold site of Ga, with 4 N at 2.01 to 2.15 Å. One Si lies on a 4-fold site of Ga, with 4 N at 1.72 to 1.80 Å. Those two atoms are 3.16 Å apart.", "relaxation_energy_eV": {"HSE06": 0.82, "DD-r²SCAN": 0.85, "HISS": 0.94, "r²SCAN": 0.57}, "phonon_energy_meV": {"HSE06": 44, "DD-r²SCAN": 44, "HISS": 45, "r²SCAN": 44}, "Huang_Rhys_factor": {"HSE06": 17.0, "DD-r²SCAN": 18.0, "HISS": 19.0, "r²SCAN": 11.0}}], "electron_capture": {"reaction": "Li_Ga–Si_Ga(0) + e⁻ → Li_Ga–Si_Ga(-1)", "centre": "neutral", "energy_released_eV": {"HSE06": 2.41, "DD-r²SCAN": 2.6, "HISS": 2.83, "r²SCAN": 2.02}, "Marcus's_barrier_eV": {"HSE06": 1.04, "DD-r²SCAN": 1.11, "HISS": 1.04, "r²SCAN": 1.3}, "emitted_light_eV": {"HSE06": 1.59, "DD-r²SCAN": 1.74, "HISS": 1.88, "r²SCAN": 1.44}, "its_width_at_0_K_eV": {"HSE06": 0.47, "DD-r²SCAN": 0.48, "HISS": 0.49, "r²SCAN": 0.45}, "absorbed_light_that_frees_the_carrier_eV": {"HSE06": 2.99, "DD-r²SCAN": 3.26, "HISS": 3.68}, "direct_multiphonon_cross_section_at_300_K_cm²": {"HSE06": 2.1e-24, "DD-r²SCAN": "under 1e-24", "HISS": "under 1e-24", "r²SCAN": 2.2e-23}, "in_HSE06": {"coupling_eV_per_u½Å": 0.0044, "coupling_taken_at": "Li_Ga–Si_Ga(0)", "Sommerfeld_factor_at_300_K": 1.0, "coefficient_at_300_K_cm³_per_s": 5.4e-17, "cross_section_cm²": {"150 K": "under 1e-24", "450 K": 2.8e-23}, "its_activation_energy_near_300_K_eV": 0.14}}, "hole_capture": {"reaction": "Li_Ga–Si_Ga(-1) + h⁺ → Li_Ga–Si_Ga(0)", "centre": "attractive", "energy_released_eV": {"HSE06": 0.8, "DD-r²SCAN": 1.09, "HISS": 1.23, "r²SCAN": 0.35}, "barrier_rests_on_an_extended_curve_in": "HSE06, DD-r²SCAN, HISS and r²SCAN", "barrier_on_the_curves_eV": {"HSE06": 0.02, "DD-r²SCAN": "0.0 to 0.2, by where the extension begins", "HISS": 0.06, "r²SCAN": 0.0}, "Marcus's_barrier_eV": {"HSE06": 0.0, "DD-r²SCAN": 0.04, "HISS": 0.03, "r²SCAN": 0.01}, "emitted_light_eV": {"HSE06": 0.22, "DD-r²SCAN": 0.43, "HISS": 0.38}, "absorbed_light_that_frees_the_carrier_eV": {"HSE06": 1.63, "DD-r²SCAN": 1.95, "HISS": 2.18, "r²SCAN": 0.92}, "doubts_on_the_cross_section": "A value over 3.2e-14 cm² passes what s-wave scattering allows at 300 K, so it only shows that the capture is very fast.", "direct_multiphonon_cross_section_at_300_K_cm²": {"HSE06": 4.6e-14, "HISS": 1.8e-14, "r²SCAN": 4.8e-14}, "its_range_among_the_hybrids_in_decades": 0.4, "in_HSE06": {"coupling_eV_per_u½Å": 0.021, "coupling_taken_at": "Li_Ga–Si_Ga(0)", "Sommerfeld_factor_at_300_K": 12.0, "coefficient_at_300_K_cm³_per_s": 4.7e-07, "cross_section_cm²": {"150 K": 9e-14, "450 K": 3.1e-14}, "its_activation_energy_near_300_K_eV": -0.02}}, "agreement_between_methods": {"the_level_lies": {"in the gap's lower half": "HSE06, DD-r²SCAN, HISS and r²SCAN"}, "the_lower_barrier_on_the_curves_is": {"the hole's": "HSE06, HISS and r²SCAN"}, "the_electron's_capture_is": {"inverted": "HSE06, DD-r²SCAN, HISS and r²SCAN"}, "the_hole's_capture_is": {"inverted": "HSE06, DD-r²SCAN and HISS", "not inverted": "r²SCAN"}, "range_of_λ_among_the_hybrids_as_percent_of_its_mean": 25}, "atoms_in_HSE06": {"orbital_that_takes_the_carrier": "By Löwdin's projections at x = 0.5 and one k-point, which can make like atoms differ, it has 63% on N7 (mostly p), and 6% on the half of the atoms that is furthest from the defect.", "bonds_and_near_distances_that_change_most_Å_from_0_to_-1": ["N7–Li1 2.467 → 2.043", "N1–Li1 2.026 → 2.145", "N7–Ga1 1.942 → 1.878", "N6–Li1 1.951 → 2.015", "N5–Li1 1.950 → 2.014", "N7–Ga2 1.942 → 1.885"], "columns": "atom | place at x = 0, in Å from the defect's middle | move to x = 1, in Å | moments at x = 0 and 1, in μB | Bader charges likewise", "nearest_atoms": ["Li1 | 0.80 0.46 1.16 | 0.03 0.02 0.25 | 0.02 0.00 | 0.87 0.87", "Si1 | -0.80 -0.46 -1.16 | 0.01 0.00 0.01 | 0.00 0.00 | 3.12 3.12", "N1 | -0.88 -0.51 0.57 | 0.00 0.00 0.00 | 0.00 0.00 | -2.01 -2.00", "N2 | 0.67 0.39 -1.75 | 0.00 0.00 -0.01 | 0.00 0.00 | -1.92 -1.92", "N3 | -2.24 0.40 -1.78 | 0.00 0.00 0.00 | 0.00 0.00 | -1.92 -1.92", "N4 | -0.78 -2.14 -1.78 | 0.00 0.00 0.00 | 0.00 0.00 | -1.92 -1.92", "N5 | 2.46 -0.49 0.79 | 0.01 0.00 -0.02 | 0.02 0.00 | -1.73 -1.73", "N6 | 0.81 2.38 0.79 | 0.00 0.01 -0.02 | 0.02 0.00 | -1.73 -1.73", "N7 | 0.82 0.48 3.62 | -0.01 -0.01 -0.18 | 0.70 0.00 | -1.28 -1.73", "Ga1 | -0.82 -0.47 4.02 | 0.08 0.05 -0.02 | 0.02 0.00 | 1.69 1.68", "Ga2 | 0.82 2.38 4.01 | 0.00 -0.10 -0.03 | 0.02 0.00 | 1.69 1.68", "N8 | -0.78 -0.45 5.97 | -0.01 0.00 0.01 | 0.04 0.00 | -1.67 -1.69", "N9 | 0.81 2.32 5.97 | 0.00 0.00 0.01 | 0.04 0.00 | -1.67 -1.69"]}, "curves_in_HSE06": {"columns": "x | Q in u½Å | the cell's energy in eV above its own minimum, of Li_Ga–Si_Ga(0) | of Li_Ga–Si_Ga(-1). Brackets mark a point that the curve leaves out, as one charge's electrons are changing their state there or before it, and a dash one that wasn't obtained.", "points": ["-2.20 | -4.11 | 2.595 | 5.623", "-1.61 | -3.01 | 1.396 | 3.919", "-0.52 | -0.97 | 0.145 | 1.469", "0.00 | 0.00 | 0.000 | 0.679", "0.25 | 0.47 | 0.033 | 0.395", "0.50 | 0.93 | 0.129 | 0.183", "0.75 | 1.40 | 0.277 | 0.048", "1.00 | 1.87 | (0.441) | 0.000", "1.43 | 2.68 | (0.674) | 0.168", "1.80 | 3.37 | – | 0.647", "2.13 | 3.98 | – | 1.460", "2.42 | 4.53 | – | 2.677"]}, "host_crystal": {"primitive_cell_Å": ["3.1839 0.0000 0.0000", "-1.5920 2.7574 0.0000", "0.0000 0.0000 5.1846"], "supercell_matrix": [[3, -1, 1], [-2, -3, 2], [1, -2, -2]], "nearest_image_Å": 12.6, "means_over_directions_in_r²SCAN": {"optical_permittivity": 5.43, "static_permittivity": 9.95, "mean_longitudinal_optical_phonon_meV": 91}, "masses_of_one_band_and_valley_in_HSE06": {"electron": {"density_of_states": 0.2, "harmonic_mean": 0.2}, "hole": {"density_of_states": 1.4, "harmonic_mean": 0.51}}}, "notes_on_the_results": {"notes_with_values_in_HSE06_unless_they_name_another_method": ["In HSE06 and DD-r²SCAN the carrier changes its orbital on the defect between the minima. The curves keep to one orbital, so barriers beyond that change are less sure."]}, "run_times": ["HSE06 relaxation and search for lower electronic states in our DFT code, 3 runs (156 atoms): 21 to 24 s each on one H100.", "HSE06 in our DFT code: both charges' relaxations, the points of both curves, and the searches for lower electronic states (156 atoms): 155 s on one H100.", "HSE06 relaxation of the perfect supercell, and band edges in the primitive cell, in our DFT code (156 atoms): 19 s on one H200.", "HSE06 electron–phonon couplings with the band edges in our DFT code (156 atoms): 123 s on one H100.", "DD-r²SCAN in our DFT code: both charges' relaxations, the points of both curves, and the searches for lower electronic states (156 atoms): 184 s on one H100.", "DD-r²SCAN relaxation of the perfect supercell, and band edges in the primitive cell, in our DFT code (156 atoms): 17 s on one H200.", "HISS in our DFT code: both charges' relaxations, the points of both curves, and the searches for lower electronic states (156 atoms): 229 s on one H100.", "HISS relaxation of the perfect supercell, and band edges in the primitive cell, in our DFT code (156 atoms): 28 s on one H200.", "r²SCAN in our DFT code: both charges' relaxations, the points of both curves, and the searches for lower electronic states (156 atoms): 939 s on 32 vCPUs (AMD EPYC 9755).", "r²SCAN relaxation of the perfect supercell, and band edges in the primitive cell, in our DFT code (156 atoms): 12 s on one H200."]}